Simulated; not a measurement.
{"formula": "CrNpOS2", "space_group": "C2/m", "property": "magnetic ground state among collinear orders", "method": {"name": "r²SCAN", "program": "dft", "known_error": "On compounds of Ce, Yb and the actinides in our tests, it told rightly whether a magnet has a net moment or is an antiferromagnet in 29 of 41, and gave moments to 30 of 43 that have no magnetic order."}, "notes": ["The moments are spins alone, and a site's is that within a sphere whose radius is about 0.4 of its atom's shortest bond.", "A label such as Cr1 counts that element's sites, in the structure's order.", "The values with spin–orbit coupling rest on a further run, with no atom moved and the spins started along c. All the others leave it out. A small change in an actinide's spin doesn't show that the coupling matters little.", "The polarisation is averaged over about 0.1 eV.", "A partly filled 5f shell has several states in r²SCAN, and a calculation can end in one that is up to 0.1 eV per atom above the lowest, with another gap and another ranking of the magnetic orders.", "The moments on neptunium are the spins alone, without the orbital moment, which opposes the spin and is usually as large or larger. The real moments on neptunium, and their order, may be quite different, or they may vanish.", "In our tests r²SCAN made most magnetic metals' net moments too large, a few by over half. A weak moment can be several times too large, and even a large one may not be real."], "caution": "Some of these results are doubtful; see the notes after them.", "structure": {"cell": {"a": 11.417, "b": 3.665, "c": 7.923, "beta": 90.89}, "sites": [["Cr", "2a", 0, 0, 0], ["Cr", "2d", 0, 0.5, 0.5], ["Np", "4i", 0.2341, 0, 0.2898], ["O", "4i", 0.3335, 0, 0.5612], ["S", "4i", 0.0453, 0, 0.6983], ["S", "4i", 0.3619, 0, 0.9678]], "relaxed_in": "r²SCAN", "starting_structure": "a calculated one from the Open Quantum Materials Database"}, "values": {"magnetic_order": "ferrimagnetic", "kind_of_order_is_decided_in_this_method": false, "net_moment_μB_per_formula_unit": 4.0, "magnetisation_T": 0.56, "site_moments_μB": {"Cr1": 2.86, "Cr2": -2.34, "Np": 3.27, "O": -0.05, "S2": -0.06}, "spin_polarisation_at_fermi_level_percent": 96, "whole_band_gap_of_the_insulating_spin_eV": 1.23, "with_spin_orbit": {"sizes_of_spin_moments_μB": {"Cr": {"from": 2.32, "to": 2.89}, "Np": 3.12}, "net_spin_moment_μB_per_formula_unit": 3.87}, "without_it_on_the_same_k_points": {"sizes_of_spin_moments_μB": {"Cr": {"from": 2.34, "to": 2.86}, "Np": 3.27}, "net_spin_moment_μB_per_formula_unit": 4.0}, "list_of_orders": [{"order": "the ground state's order (spins opposed in none of the Cr1–Np pairs at 3.48 Å, all of the Cr2–Np pairs at 3.49 Å, all at 3.63 Å, all of the Cr1–Cr2 pairs at 4.37 Å, none of the Cr1–Np pairs at 5.07 Å and none of the Np–Np pairs at 6.00 Å)", "energy_meV_per_magnetic_atom": -3.9}, {"order": "spins opposed in none of the Cr1–Np pairs at 3.48 Å, all of the Cr2–Np pairs at 3.49 Å, none at 3.63 Å, none of the Cr1–Cr2 pairs at 4.37 Å, none of the Cr1–Np pairs at 5.07 Å and all of the Np–Np pairs at 6.00 Å", "energy_meV_per_magnetic_atom": -3.7}, {"order": "parallel spins", "energy_meV_per_magnetic_atom": 0}, {"order": "spins opposed in all of the Cr1–Np pairs at 3.48 Å, none of the Cr2–Np pairs at 3.49 Å, all at 3.63 Å, none of the Cr1–Cr2 pairs at 4.37 Å, all of the Cr1–Np pairs at 5.07 Å and all of the Np–Np pairs at 6.00 Å", "energy_meV_per_magnetic_atom": 4.4}, {"order": "Cr opposed to Np (spins opposed in all of the Cr1–Np pairs at 3.48 Å, all of the Cr2–Np pairs at 3.49 Å, all at 3.63 Å, none of the Cr1–Cr2 pairs at 4.37 Å, all of the Cr1–Np pairs at 5.07 Å and none of the Np–Np pairs at 6.00 Å)", "energy_meV_per_magnetic_atom": 76}]}, "ground_state": {"method": "r²SCAN", "program": "dft", "energy_above_hull_meV_per_atom": 0}, "notes_on_the_results": {"notes": ["By their coarse meshes of k-points, the list's energies can be several meV off.", "The magnetic order is undecided, since the lowest states are too close to rank with confidence. One of them has opposed spins and no net moment, and the values are for another. Spins are opposed in all of the Cr2–Np pairs at 3.44 Å and in none of the Cr1–Np pairs at 3.50 Å. The pairs that S bridges at over 140° are Cr–S–Np at 5.07 Å (141°), all parallel; and Np–S–Np at 6.00 Å (144°), all parallel.", "This is the lowest state found from 15 collinear starts. The list's distances and energies, per Cr or Np atom, are from rougher runs with fewer k-points, on the structure relaxed from parallel spins. With the two compared states relaxed and with the full k-points, this state lies 8.3 meV per Cr or Np atom below parallel spins. The list leaves out further states, from +6.8 up.", "It is a half-metal, with its gap in the minority spin. r²SCAN puts the filled 5f levels of neptunium too high and the empty ones too low, which can close a gap, and then makes its magnetic order and spin polarisation unreliable.", "The ground state's bands, in r²SCAN, touch or overlap only slightly, and that functional can close a real gap.", "Spin–orbit coupling takes the ground state's density of states at the Fermi level from 0.03 to 0.13 per eV per atom."]}}